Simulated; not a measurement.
{"series": "The ions of RhHL (L neutral), in the gas", "what_changes": "the ligand L", "about": "These values are gathered from the members' own records, and the series may have further members that aren't given here. A pair of members is compared in the methods that have both. The methods disagree on it if two put it in opposite orders, each by more than any stated margin, and it's otherwise too close to tell if one is within that margin. Signs are counted likewise. A percentage is null where the mean size is within the margin. Agreement between methods doesn't show that they're right.", "quantities": [{"quantity": "the vertical ionisation energy, in eV", "methods_and_checks": ["Single points in PySCF, in a triple-zeta basis with diffuse functions (quadruple zeta for CCSD(T)), on ωB97X-D3(BJ) structures, with a shared spin–orbit shift and, unless the value is vertical, zero-point energy. A member may never have been made. The check that follows covers only the members that are marked as within it. On 24 measured vertical ionisation energies of transition metals' compounds (d⁰ and d¹⁰ halides and oxides, metallocenes and two carbonyls), ωB97M-V is off by a mean of 0.22 eV (2.3%), which passes the limit of 5% that was set beforehand, as do its trends."], "members": [{"member": "RhH(chd) (L = chd, 1,3-cyclohexadiene)", "ωB97M-V": 7.37, "PBE0-D3(BJ)": 7.3, "r²SCAN-D4": 7.33, "B2GP-PLYP-D3(BJ)": 7.59, "CCSD(T)": 7.55}, {"member": "RhH(CO) (L = CO, carbonyl)", "ωB97M-V": 8.14, "PBE0-D3(BJ)": 8.2, "r²SCAN-D4": 8.27, "B2GP-PLYP-D3(BJ)": 8.39, "CCSD(T)": 8.31}, {"member": "RhH(PF3) (L = PF3, trifluorophosphine)", "ωB97M-V": 8.21, "PBE0-D3(BJ)": 8.2, "r²SCAN-D4": 8.2, "B2GP-PLYP-D3(BJ)": 8.43, "CCSD(T)": 8.4}], "agreement": {"margin": 0.05, "all methods": {"on_each_member's_sign": {"agree": 3, "disagree": 0}, "on_each_pair's_order": {"agree": 2, "disagree": 1}}, "PBE0-D3(BJ) against ωB97M-V": {"on_each_member's_sign": {"agree": 3, "disagree": 0}, "on_each_pair's_order": {"agree": 2, "disagree": 0, "too_close_to_tell": 1}, "mean_difference": -0.00667, "mean_absolute_difference_as_percent_of_the_mean_size": 0.6, "mean_absolute_difference_in_changes_between_members_as_percent_of_their_mean_size": 15.5}, "r²SCAN-D4 against ωB97M-V": {"on_each_member's_sign": {"agree": 3, "disagree": 0}, "on_each_pair's_order": {"agree": 2, "disagree": 1}, "mean_difference": 0.0267, "mean_absolute_difference_as_percent_of_the_mean_size": 0.8, "mean_absolute_difference_in_changes_between_members_as_percent_of_their_mean_size": 20.2}, "B2GP-PLYP-D3(BJ) against ωB97M-V": {"on_each_member's_sign": {"agree": 3, "disagree": 0}, "on_each_pair's_order": {"agree": 2, "disagree": 0, "too_close_to_tell": 1}, "mean_difference": 0.23, "mean_absolute_difference_as_percent_of_the_mean_size": 2.9, "mean_absolute_difference_in_changes_between_members_as_percent_of_their_mean_size": 3.6}, "CCSD(T) against ωB97M-V": {"on_each_member's_sign": {"agree": 3, "disagree": 0}, "on_each_pair's_order": {"agree": 3, "disagree": 0}, "mean_difference": 0.18, "mean_absolute_difference_as_percent_of_the_mean_size": 2.3, "mean_absolute_difference_in_changes_between_members_as_percent_of_their_mean_size": 2.4}}}, {"quantity": "the adiabatic ionisation energy, in eV", "methods_and_checks": ["Single points in PySCF, in a triple-zeta basis with diffuse functions (quadruple zeta for CCSD(T)), on ωB97X-D3(BJ) structures, with a shared spin–orbit shift and, unless the value is vertical, zero-point energy. A member may never have been made. Each ion has the lowest form that any start reached. Other isomers weren't searched for, and may lie lower. The check that follows covers only the members that are marked as within it. On 23 measured adiabatic ionisation energies of transition metals' compounds (small oxides, carbonyls, Cp compounds and three monofluorides), ωB97M-V is off by a mean of 0.22 eV (2.9%), which passes the limit of 5% that was set beforehand, as do its trends."], "members": [{"member": "RhH(chd) (L = chd, 1,3-cyclohexadiene)", "note": "RhH(chd)⁺ has 1 stretched or broken Rh–H bond (2.75 Å) and 1 new C–H contact at a bonding distance (1.11 Å). So this value isn't comparable with an intact ion's.", "ωB97M-V": 6.4, "PBE0-D3(BJ)": 6.41, "r²SCAN-D4": 6.65, "B2GP-PLYP-D3(BJ)": 6.78, "CCSD(T)": 6.72}, {"member": "RhH(CO) (L = CO, carbonyl)", "ωB97M-V": 7.98, "PBE0-D3(BJ)": 8.13, "r²SCAN-D4": 8.27, "B2GP-PLYP-D3(BJ)": 8.34, "CCSD(T)": 8.24}, {"member": "RhH(PF3) (L = PF3, trifluorophosphine)", "ωB97M-V": 7.89, "PBE0-D3(BJ)": 7.9, "r²SCAN-D4": 7.95, "B2GP-PLYP-D3(BJ)": 8.13, "CCSD(T)": 8.07}], "agreement": {"margin": 0.05, "all methods": {"on_each_member's_sign": {"agree": 3, "disagree": 0}, "on_each_pair's_order": {"agree": 3, "disagree": 0}}, "PBE0-D3(BJ) against ωB97M-V": {"on_each_member's_sign": {"agree": 3, "disagree": 0}, "on_each_pair's_order": {"agree": 3, "disagree": 0}, "mean_difference": 0.0567, "mean_absolute_difference_as_percent_of_the_mean_size": 0.8, "mean_absolute_difference_in_changes_between_members_as_percent_of_their_mean_size": 8.9}, "r²SCAN-D4 against ωB97M-V": {"on_each_member's_sign": {"agree": 3, "disagree": 0}, "on_each_pair's_order": {"agree": 3, "disagree": 0}, "mean_difference": 0.2, "mean_absolute_difference_as_percent_of_the_mean_size": 2.7, "mean_absolute_difference_in_changes_between_members_as_percent_of_their_mean_size": 14.6}, "B2GP-PLYP-D3(BJ) against ωB97M-V": {"on_each_member's_sign": {"agree": 3, "disagree": 0}, "on_each_pair's_order": {"agree": 3, "disagree": 0}, "mean_difference": 0.327, "mean_absolute_difference_as_percent_of_the_mean_size": 4.4, "mean_absolute_difference_in_changes_between_members_as_percent_of_their_mean_size": 8.9}, "CCSD(T) against ωB97M-V": {"on_each_member's_sign": {"agree": 3, "disagree": 0}, "on_each_pair's_order": {"agree": 3, "disagree": 0}, "mean_difference": 0.253, "mean_absolute_difference_as_percent_of_the_mean_size": 3.4, "mean_absolute_difference_in_changes_between_members_as_percent_of_their_mean_size": 8.9}}}, {"quantity": "the adiabatic electron affinity, in eV", "methods_and_checks": ["Single points in PySCF, in a triple-zeta basis with diffuse functions (quadruple zeta for CCSD(T)), on ωB97X-D3(BJ) structures, with a shared spin–orbit shift and, unless the value is vertical, zero-point energy. A member may never have been made. Each ion has the lowest form that any start reached. Other isomers weren't searched for, and may lie lower. The check that follows covers only the members that are marked as within it. On 36 measured adiabatic electron affinities of transition metals' compounds (mostly oxides and carbonyls, with only two halides), ωB97M-V is off by a mean of 0.20 eV (9.8%), which passes the limit of 12% that was set beforehand, as do its trends."], "members": [{"member": "RhH(chd) (L = chd, 1,3-cyclohexadiene)", "ωB97M-V": 0.75, "PBE0-D3(BJ)": 0.76, "r²SCAN-D4": 0.8, "B2GP-PLYP-D3(BJ)": 0.64, "CCSD(T)": 0.79}, {"member": "RhH(CO) (L = CO, carbonyl)", "ωB97M-V": 1.27, "PBE0-D3(BJ)": 1.23, "r²SCAN-D4": 1.25, "B2GP-PLYP-D3(BJ)": 1.34, "CCSD(T)": 1.29}, {"member": "RhH(PF3) (L = PF3, trifluorophosphine)", "ωB97M-V": 1.49, "PBE0-D3(BJ)": 1.42, "r²SCAN-D4": 1.42, "B2GP-PLYP-D3(BJ)": 1.5, "CCSD(T)": 1.43}], "agreement": {"margin": 0.05, "all methods": {"on_each_member's_sign": {"agree": 3, "disagree": 0}, "on_each_pair's_order": {"agree": 3, "disagree": 0}}, "PBE0-D3(BJ) against ωB97M-V": {"on_each_member's_sign": {"agree": 3, "disagree": 0}, "on_each_pair's_order": {"agree": 3, "disagree": 0}, "mean_difference": -0.0333, "mean_absolute_difference_as_percent_of_the_mean_size": 3.4, "mean_absolute_difference_in_changes_between_members_as_percent_of_their_mean_size": 10.8}, "r²SCAN-D4 against ωB97M-V": {"on_each_member's_sign": {"agree": 3, "disagree": 0}, "on_each_pair's_order": {"agree": 3, "disagree": 0}, "mean_difference": -0.0133, "mean_absolute_difference_as_percent_of_the_mean_size": 4.0, "mean_absolute_difference_in_changes_between_members_as_percent_of_their_mean_size": 16.2}, "B2GP-PLYP-D3(BJ) against ωB97M-V": {"on_each_member's_sign": {"agree": 3, "disagree": 0}, "on_each_pair's_order": {"agree": 3, "disagree": 0}, "mean_difference": -0.01, "mean_absolute_difference_as_percent_of_the_mean_size": 5.4, "mean_absolute_difference_in_changes_between_members_as_percent_of_their_mean_size": 24.3}, "CCSD(T) against ωB97M-V": {"on_each_member's_sign": {"agree": 3, "disagree": 0}, "on_each_pair's_order": {"agree": 3, "disagree": 0}, "mean_difference": 0.0, "mean_absolute_difference_as_percent_of_the_mean_size": 3.4, "mean_absolute_difference_in_changes_between_members_as_percent_of_their_mean_size": 13.5}}}, {"quantity": "the peak of the total cross section for ionisation by electrons, in Å²", "methods_and_checks": ["The binary-encounter-Bethe (BEB) model, on PySCF's Hartree–Fock orbitals with its threshold moved to DFT's ionisation energy, or on G₀W₀'s levels from ωB97X-D3(BJ). Both have core potentials beyond Ne. On 1 measured peak cross section of a transition metal's compound, BEB on Hartree–Fock's levels is off by 0.30 Å² (2.0%), but that is too few to judge."], "members": [{"member": "RhH(chd) (L = chd, 1,3-cyclohexadiene)", "BEB on Hartree–Fock's levels": 20.5, "BEB on G₀W₀'s levels": 24.0}, {"member": "RhH(CO) (L = CO, carbonyl)", "BEB on Hartree–Fock's levels": 9.18, "BEB on G₀W₀'s levels": 10.8}, {"member": "RhH(PF3) (L = PF3, trifluorophosphine)", "BEB on Hartree–Fock's levels": 11.4, "BEB on G₀W₀'s levels": 13.7}], "agreement": {"BEB on G₀W₀'s levels against BEB on Hartree–Fock's levels": {"on_each_member's_sign": {"agree": 3, "disagree": 0}, "on_each_pair's_order": {"agree": 3, "disagree": 0}, "mean_difference": 2.47, "mean_absolute_difference_as_percent_of_the_mean_size": 18.1, "mean_absolute_difference_in_changes_between_members_as_percent_of_their_mean_size": 16.6}}}, {"quantity": "the mean static electronic polarisability, in Å³", "methods_and_checks": ["ωB97M-V without its VV10 term, in PySCF, with all electrons in x2c-TZVPPall and diffuse functions. The polarisability is the electronic part alone, from the dipole in small static fields. The check that follows covers only the members that are marked as within it. On 16 measured polarisabilities (of hydrides, halides, three metallocenes and OsO4), ωB97M-V is off by a mean of 0.31 Å³ (3.6%), which passes the limit of 6% that was set beforehand, as do its trends."], "members": [{"member": "RhH(chd) (L = chd, 1,3-cyclohexadiene)", "ωB97M-V": 15.2}, {"member": "RhH(CO) (L = CO, carbonyl)", "ωB97M-V": 7.46}, {"member": "RhH(PF3) (L = PF3, trifluorophosphine)", "ωB97M-V": 8.67}]}]}